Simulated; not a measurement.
{"material": "amorphous Hf₀.₉Sc₀.₁O₁.₉₅ on InSb", "family": "amorphous insulators on silicon, germanium and other cubic channels", "design": {"channel": "InSb", "host": "Hf", "guest": "Sc", "share": 0.1, "nitrogen": 0}, "what": "one periodic stack of amorphous Hf₀.₉Sc₀.₁O₁.₉₅ and InSb(001), with two interfaces", "formula": "Hf54In48Sc6O129Sb40", "method": "A stack is periodic, with two abrupt interfaces on InSb(001), and has no native oxide, interlayer, hydrogen or fixed charge. Both of the channel's faces end in In. The insulator has just enough extra anions to take the electrons of the faces' cut bonds. The insulator was melted and quenched between the faces by the learned potential PET-MAD, with every mass set to 25 u, under restraints that keep the channel whole, its back bonds free of anions, the anions apart and the film unpolarised. Then r²SCAN relaxed it for up to about eight steps at one k-point, with the channel's inner planes held, and lined up the two sides by the potentials at their atoms. The insulator's edges are medians over 6 cells of the glass alone, which PET-MAD quenched and r²SCAN relaxed. They are from PBE0 with 1/ε∞ of exact exchange, in one snapshot of PET-MAD's zero-point and 300 K vibrations. The channel's edges are HSE06's at r²SCAN's lattice, with the valence edge raised as spin–orbit coupling raises r²SCAN's. The code is our DFT code, but for the channel's lattice and spin–orbit shift and the glass's ε∞, which are VASP's.", "check_against_measurements": {"summary": "This method failed its check, against internal photoemission from one group on 12 channels and photoemission from seven groups on silicon. Between channels, a change in the insulator's conduction edge over the channel's valence edge was 0.68 eV off (root mean square), where 0.5 was allowed and predicting no change gives 0.70. A change of insulator was 0.69 eV off for electrons, against 0.64, and 0.87 for holes, against 0.92. Without silica, both were about twice as far off as predicting no change. Against internal photoemission, the conduction edges of insulators other than silica lay 0.5 eV too low on silicon, on average, and 0.5 eV too high on germanium. Barriers for holes were 0.7 eV too high on average, and Al₂O₃'s and HfO₂'s on silicon 0.9 to 2.3 eV too high. Nine of the alloy channels weren't compared, SiGe among them. The channel's gap, which the barrier for electrons subtracts, is unchecked, as are the density, the permittivity and the bonds.", "properties": {}}, "caveats": ["The potential feels no long-range field, and it sets where the ions near the interface end up, and so the interface's dipole. Melting eight pairs again in r²SCAN moved their mean barriers by up to 0.7 eV, and the standard errors leave that out.", "A stack has a gap if r²SCAN gives it over 0.3 eV at its one k-point. The others are averaged in, and the mean is unsound if they are the majority.", "By our own rule, a cell is partly crystallised if its cations' strongest Bragg peak is over half a perfect crystal's. Glassy ones have 0.15 to 0.4 of it, and some lie between.", "The hybrid's gaps of these glasses can miss those of real films by about 2 eV either way. Silica's is 9.9 eV against a measured 8.9 (Afanas'ev and Stesmans, 2000)."], "caution": "Some of these results are doubtful; see the notes after them.", "this_stack": {"electron_barrier_ev": 3.346, "hole_barrier_ev": 2.7, "r2scan_gap_at_one_k_point_ev": 1.099}, "mean_of_all_stacks": {"electron_barrier_ev": 3.158, "hole_barrier_ev": 2.886, "percent_with_a_gap": 100.0}, "partly_crystallised": false, "strongest_bragg_peak_of_the_cations": 0.236, "mean_atom_of_the_channel_faces": {"bonds_to_insulator_anions": 2.312, "bonds_to_insulator_cations": 0.062, "bonds_along_the_face": 0.0, "share_with_under_four_bonds": 0.0}, "largest_force_left_ev_angstrom": 0.091, "quench_ps": 14.1, "structure_from_learned_potential": {"lattice_angstrom": [[13.113, 0.0, 0.0], [0.0, 13.113, 0.0], [0.0, 0.0, 33.228]], "sites_fractional": [["In", 0.9721, 0.9808, 0.4753], ["In", 0.2646, 0.2334, 0.4834], ["In", 0.9619, 0.4727, 0.4939], ["In", 0.2743, 0.7782, 0.5148], ["In", 0.4846, 0.9498, 0.4762], ["In", 0.7414, 0.2652, 0.5052], ["In", 0.4589, 0.4576, 0.4912], ["In", 0.7485, 0.7835, 0.496], ["Sb", 0.1162, 0.3668, 0.448], ["Sb", 0.3709, 0.1017, 0.4333], ["Sb", 0.1307, 0.8561, 0.4458], ["Sb", 0.3564, 0.6253, 0.4538], ["Sb", 0.6201, 0.3695, 0.4463], ["Sb", 0.8627, 0.1435, 0.4449], ["Sb", 0.6335, 0.8595, 0.4321], ["Sb", 0.8619, 0.6278, 0.4491], ["In", 0.9971, 0.2476, 0.3943], ["In", 0.2316, 0.9836, 0.391], ["In", 0.9957, 0.7421, 0.396], ["In", 0.244, 0.4976, 0.3979], ["In", 0.4987, 0.2453, 0.394], ["In", 0.7566, 0.009, 0.3936], ["In", 0.4845, 0.7324, 0.3951], ["In", 0.7464, 0.4985, 0.3962], ["Sb", 0.125, 0.125, 0.3453], ["Sb", 0.375, 0.375, 0.3453], ["Sb", 0.125, 0.625, 0.3453], ["Sb", 0.375, 0.875, 0.3453], ["Sb", 0.625, 0.125, 0.3453], ["Sb", 0.875, 0.375, 0.3453], ["Sb", 0.625, 0.625, 0.3453], ["Sb", 0.875, 0.875, 0.3453], ["In", 0.0, 0.0, 0.296], ["In", 0.25, 0.25, 0.296], ["In", 0.0, 0.5, 0.296], ["In", 0.25, 0.75, 0.296], ["In", 0.5, 0.0, 0.296], ["In", 0.75, 0.25, 0.296], ["In", 0.5, 0.5, 0.296], ["In", 0.75, 0.75, 0.296], ["Sb", 0.125, 0.375, 0.2466], ["Sb", 0.375, 0.125, 0.2466], ["Sb", 0.125, 0.875, 0.2466], ["Sb", 0.375, 0.625, 0.2466], ["Sb", 0.625, 0.375, 0.2466], ["Sb", 0.875, 0.125, 0.2466], ["Sb", 0.625, 0.875, 0.2466], ["Sb", 0.875, 0.625, 0.2466], ["In", 0.0, 0.25, 0.1973], ["In", 0.25, 0.0, 0.1973], ["In", 0.0, 0.75, 0.1973], ["In", 0.25, 0.5, 0.1973], ["In", 0.5, 0.25, 0.1973], ["In", 0.75, 0.0, 0.1973], ["In", 0.5, 0.75, 0.1973], ["In", 0.75, 0.5, 0.1973], ["Sb", 0.125, 0.125, 0.148], ["Sb", 0.375, 0.375, 0.148], ["Sb", 0.125, 0.625, 0.148], ["Sb", 0.375, 0.875, 0.148], ["Sb", 0.625, 0.125, 0.148], ["Sb", 0.875, 0.375, 0.148], ["Sb", 0.625, 0.625, 0.148], ["Sb", 0.875, 0.875, 0.148], ["In", 0.9997, 0.0026, 0.0987], ["In", 0.2475, 0.2508, 0.0958], ["In", 0.0138, 0.4883, 0.0978], ["In", 0.2486, 0.7501, 0.0996], ["In", 0.4889, 0.0139, 0.0972], ["In", 0.7542, 0.2461, 0.0981], ["In", 0.5031, 0.495, 0.0971], ["In", 0.742, 0.7584, 0.1009], ["Sb", 0.1274, 0.3716, 0.0392], ["Sb", 0.3585, 0.1221, 0.0423], ["Sb", 0.1368, 0.8842, 0.0504], ["Sb", 0.3557, 0.6077, 0.0507], ["Sb", 0.6298, 0.3685, 0.0462], ["Sb", 0.8538, 0.1002, 0.05], ["Sb", 0.6212, 0.8858, 0.0517], ["Sb", 0.8752, 0.624, 0.0593], ["In", 0.9895, 0.2154, 0.0067], ["In", 0.2099, 0.0105, 0.9846], ["In", 0.9802, 0.77, 0.0164], ["In", 0.2915, 0.4683, 0.9883], ["In", 0.4732, 0.2706, 0.9995], ["In", 0.7527, 0.9476, 0.988], ["In", 0.4997, 0.7341, 0.0175], ["In", 0.7322, 0.5356, 0.0085], ["O", 0.164, 0.4915, 0.6593], ["O", 0.1089, 0.7665, 0.5416], ["O", 0.9858, 0.4963, 0.7976], ["O", 0.3736, 0.743, 0.7472], ["O", 0.1271, 0.382, 0.7687], ["Hf", 0.9745, 0.8955, 0.6618], ["Hf", 0.7204, 0.0743, 0.8199], ["O", 0.8718, 0.3677, 0.8377], ["O", 0.0882, 0.0736, 0.8801], ["Hf", 0.1087, 0.4156, 0.7104], ["O", 0.7788, 0.273, 0.9034], ["O", 0.0074, 0.9777, 0.5382], ["O", 0.5491, 0.9093, 0.7243], ["O", 0.835, 0.9204, 0.5034], ["Hf", 0.7734, 0.0349, 0.6408], ["Hf", 0.8662, 0.0739, 0.7417], ["O", 0.6145, 0.6359, 0.9975], ["O", 0.8645, 0.0428, 0.8041], ["Sc", 0.9262, 0.331, 0.8954], ["O", 0.5917, 0.7368, 0.7025], ["Hf", 0.2134, 0.2856, 0.8059], ["O", 0.9905, 0.615, 0.8697], ["Hf", 0.0019, 0.7451, 0.8379], ["O", 0.294, 0.5985, 0.7917], ["Hf", 0.8678, 0.9221, 0.5623], ["O", 0.4769, 0.1982, 0.9447], ["O", 0.2963, 0.1277, 0.6894], ["O", 0.2511, 0.9424, 0.5407], ["Hf", 0.7033, 0.3524, 0.8587], ["Hf", 0.9665, 0.1656, 0.6267], ["O", 0.5531, 0.3946, 0.7437], ["O", 0.7429, 0.5294, 0.5694], ["O", 0.4732, 0.1541, 0.5881], ["Sc", 0.2956, 0.6119, 0.7299], ["O", 0.5558, 0.5781, 0.9106], ["Hf", 0.363, 0.0396, 0.5607], ["O", 0.6707, 0.7193, 0.8789], ["Hf", 0.5709, 0.8632, 0.8182], ["O", 0.4948, 0.931, 0.5839], ["Sc", 0.403, 0.2886, 0.5616], ["O", 0.8144, 0.8721, 0.6578], ["Hf", 0.8468, 0.6661, 0.6755], ["O", 0.1401, 0.5656, 0.7341], ["O", 0.8309, 0.184, 0.6552], ["Hf", 0.603, 0.062, 0.5689], ["Hf", 0.9105, 0.6296, 0.9224], ["Hf", 0.0912, 0.9218, 0.7608], ["O", 0.6363, 0.5034, 0.647], ["Hf", 0.3058, 0.411, 0.6613], ["O", 0.062, 0.8528, 0.8741], ["O", 0.1396, 0.9951, 0.8122], ["O", 0.0579, 0.236, 0.8099], ["O", 0.0024, 0.7161, 0.9558], ["O", 0.3303, 0.897, 0.675], ["Hf", 0.6083, 0.4597, 0.5899], ["O", 0.681, 0.1403, 0.5311], ["O", 0.3317, 0.7511, 0.5749], ["O", 0.7168, 0.5101, 0.8479], ["O", 0.6903, 0.3299, 0.6952], ["O", 0.8268, 0.394, 0.641], ["Hf", 0.3, 0.7806, 0.6352], ["O", 0.9015, 0.211, 0.7574], ["O", 0.9088, 0.0276, 0.683], ["Hf", 0.5766, 0.0628, 0.7325], ["Hf", 0.7313, 0.6762, 0.5851], ["O", 0.4888, 0.1216, 0.8755], ["O", 0.4133, 0.3027, 0.6879], ["O", 0.5973, 0.0069, 0.7948], ["O", 0.311, 0.0438, 0.858], ["O", 0.5624, 0.8992, 0.8756], ["O", 0.6978, 0.8365, 0.9451], ["O", 0.2469, 0.267, 0.9377], ["Hf", 0.4588, 0.8744, 0.9193], ["O", 0.1087, 0.1335, 0.9816], ["Hf", 0.4045, 0.1771, 0.6453], ["O", 0.9518, 0.2054, 0.9421], ["Hf", 0.1168, 0.8988, 0.567], ["Hf", 0.356, 0.1742, 0.8969], ["O", 0.3043, 0.1688, 0.54], ["O", 0.4353, 0.4954, 0.6439], ["O", 0.9018, 0.8848, 0.9839], ["O", 0.9655, 0.3683, 0.7179], ["O", 0.1151, 0.9288, 0.9421], ["O", 0.9718, 0.8405, 0.7856], ["O", 0.2839, 0.4957, 0.9271], ["O", 0.6669, 0.1345, 0.6179], ["Hf", 0.6936, 0.8581, 0.7007], ["O", 0.1168, 0.6844, 0.8099], ["O", 0.7134, 0.1339, 0.7499], ["O", 0.1889, 0.8873, 0.6215], ["O", 0.8446, 0.7622, 0.5534], ["O", 0.9637, 0.5253, 0.5555], ["O", 0.7031, 0.0722, 0.8792], ["Hf", 0.5361, 0.4161, 0.6835], ["Hf", 0.979, 0.8704, 0.9289], ["O", 0.0991, 0.9288, 0.6971], ["O", 0.0934, 0.666, 0.615], ["O", 0.9506, 0.5516, 0.6834], ["Hf", 0.8314, 0.1254, 0.9138], ["O", 0.3805, 0.3331, 0.8856], ["O", 0.7179, 0.0851, 0.9566], ["O", 0.715, 0.2272, 0.819], ["O", 0.8705, 0.97, 0.9098], ["O", 0.4372, 0.4104, 0.9714], ["O", 0.7266, 0.9623, 0.5859], ["O", 0.7844, 0.7414, 0.7271], ["O", 0.8623, 0.687, 0.8146], ["Sc", 0.7493, 0.8612, 0.8894], ["O", 0.8718, 0.651, 0.6159], ["O", 0.6534, 0.754, 0.7854], ["O", 0.0151, 0.0474, 0.7584], ["O", 0.489, 0.049, 0.5238], ["Hf", 0.3453, 0.7452, 0.8092], ["O", 0.4786, 0.7268, 0.8373], ["O", 0.0801, 0.3282, 0.9031], ["Hf", 0.1989, 0.947, 0.885], ["Hf", 0.4725, 0.4391, 0.9105], ["O", 0.8938, 0.4794, 0.905], ["Hf", 0.4712, 0.435, 0.794], ["O", 0.7763, 0.6137, 0.9518], ["Hf", 0.0917, 0.6288, 0.6702], ["Hf", 0.6622, 0.2894, 0.7636], ["O", 0.3152, 0.0602, 0.6181], ["O", 0.0943, 0.0856, 0.6371], ["O", 0.4094, 0.0423, 0.7509], ["Hf", 0.1382, 0.537, 0.7975], ["O", 0.8792, 0.7686, 0.895], ["O", 0.5874, 0.3565, 0.8144], ["O", 0.6982, 0.706, 0.6434], ["O", 0.6421, 0.7687, 0.5462], ["Sc", 0.9871, 0.6747, 0.5748], ["O", 0.3123, 0.8764, 0.9161], ["O", 0.5957, 0.3645, 0.9002], ["Hf", 0.9478, 0.3384, 0.7829], ["O", 0.3524, 0.3485, 0.5079], ["O", 0.897, 0.0534, 0.5991], ["O", 0.5016, 0.1204, 0.6841], ["O", 0.9807, 0.751, 0.6833], ["O", 0.2516, 0.0749, 0.9274], ["Hf", 0.5511, 0.6397, 0.6535], ["O", 0.2392, 0.6891, 0.6767], ["O", 0.7207, 0.3397, 0.5791], ["Hf", 0.8678, 0.4117, 0.5798], ["O", 0.4344, 0.8245, 0.5131], ["O", 0.4533, 0.751, 0.6337], ["O", 0.5037, 0.4129, 0.5506], ["O", 0.3356, 0.3044, 0.6146], ["O", 0.5341, 0.5644, 0.7072], ["O", 0.7779, 0.9293, 0.7447], ["O", 0.2629, 0.8504, 0.8363], ["Hf", 0.6394, 0.6889, 0.9399], ["Hf", 0.8092, 0.8095, 0.7844], ["Hf", 0.379, 0.1999, 0.7386], ["O", 0.4668, 0.5003, 0.8503], ["Hf", 0.01, 0.0976, 0.8259], ["O", 0.7577, 0.5596, 0.7103], ["O", 0.356, 0.3282, 0.7805], ["O", 0.9593, 0.2879, 0.5935], ["Hf", 0.588, 0.606, 0.8499], ["Hf", 0.7099, 0.2775, 0.6362], ["O", 0.9135, 0.164, 0.8646], ["Sc", 0.8781, 0.529, 0.8401], ["O", 0.3384, 0.4803, 0.714], ["Hf", 0.8271, 0.4252, 0.7014], ["O", 0.4249, 0.8874, 0.7957], ["O", 0.8606, 0.3649, 0.5205], ["Hf", 0.6415, 0.6342, 0.7425], ["O", 0.2659, 0.1529, 0.7793], ["O", 0.2045, 0.3164, 0.6919], ["Hf", 0.492, 0.7864, 0.5691], ["O", 0.5627, 0.5683, 0.7884], ["O", 0.5696, 0.6236, 0.5891], ["O", 0.9827, 0.8624, 0.602], ["O", 0.5058, 0.9894, 0.9502], ["Hf", 0.2144, 0.0153, 0.6627], ["O", 0.2005, 0.432, 0.8374], ["O", 0.232, 0.232, 0.8614], ["O", 0.4976, 0.7584, 0.9535], ["O", 0.5271, 0.2008, 0.7567], ["Hf", 0.2287, 0.38, 0.8954], ["Hf", 0.3015, 0.0041, 0.8013], ["O", 0.5644, 0.3293, 0.6292], ["Hf", 0.3968, 0.8889, 0.7296], ["O", 0.2472, 0.9145, 0.7534], ["Hf", 0.5776, 0.0988, 0.9219], ["Hf", 0.119, 0.1807, 0.9236], ["O", 0.6757, 0.009, 0.6846], ["O", 0.7379, 0.8933, 0.8289], ["O", 0.7937, 0.3831, 0.7604]]}, "structure_after_r2scan": {"lattice_angstrom": [[13.113, 0.0, 0.0], [0.0, 13.113, 0.0], [0.0, 0.0, 33.228]], "sites_fractional": [["In", 0.9819, 0.9818, 0.4762], ["In", 0.2705, 0.241, 0.4842], ["In", 0.9645, 0.4773, 0.4991], ["In", 0.2845, 0.7835, 0.5162], ["In", 0.4915, 0.9579, 0.4761], ["In", 0.7581, 0.2654, 0.5003], ["In", 0.4701, 0.4645, 0.493], ["In", 0.7598, 0.7853, 0.4974], ["Sb", 0.1185, 0.3729, 0.4507], ["Sb", 0.3717, 0.1045, 0.4338], ["Sb", 0.137, 0.8566, 0.4462], ["Sb", 0.3647, 0.6295, 0.4553], ["Sb", 0.6251, 0.3717, 0.4464], ["Sb", 0.8729, 0.1419, 0.4434], ["Sb", 0.6403, 0.8617, 0.4338], ["Sb", 0.8676, 0.6278, 0.4505], ["In", 0.0043, 0.2548, 0.3943], ["In", 0.2336, 0.9857, 0.3911], ["In", 0.9986, 0.7447, 0.3965], ["In", 0.2479, 0.502, 0.3994], ["In", 0.5014, 0.2478, 0.3946], ["In", 0.7574, 0.0101, 0.3933], ["In", 0.4899, 0.7373, 0.396], ["In", 0.7488, 0.5013, 0.3966], ["Sb", 0.125, 0.125, 0.3453], ["Sb", 0.375, 0.375, 0.3453], ["Sb", 0.125, 0.625, 0.3453], ["Sb", 0.375, 0.875, 0.3453], ["Sb", 0.625, 0.125, 0.3453], ["Sb", 0.875, 0.375, 0.3453], ["Sb", 0.625, 0.625, 0.3453], ["Sb", 0.875, 0.875, 0.3453], ["In", 0.0, 0.0, 0.296], ["In", 0.25, 0.25, 0.296], ["In", 0.0, 0.5, 0.296], ["In", 0.25, 0.75, 0.296], ["In", 0.5, 0.0, 0.296], ["In", 0.75, 0.25, 0.296], ["In", 0.5, 0.5, 0.296], ["In", 0.75, 0.75, 0.296], ["Sb", 0.125, 0.375, 0.2466], ["Sb", 0.375, 0.125, 0.2466], ["Sb", 0.125, 0.875, 0.2466], ["Sb", 0.375, 0.625, 0.2466], ["Sb", 0.625, 0.375, 0.2466], ["Sb", 0.875, 0.125, 0.2466], ["Sb", 0.625, 0.875, 0.2466], ["Sb", 0.875, 0.625, 0.2466], ["In", 0.0, 0.25, 0.1973], ["In", 0.25, 0.0, 0.1973], ["In", 0.0, 0.75, 0.1973], ["In", 0.25, 0.5, 0.1973], ["In", 0.5, 0.25, 0.1973], ["In", 0.75, 0.0, 0.1973], ["In", 0.5, 0.75, 0.1973], ["In", 0.75, 0.5, 0.1973], ["Sb", 0.125, 0.125, 0.148], ["Sb", 0.375, 0.375, 0.148], ["Sb", 0.125, 0.625, 0.148], ["Sb", 0.375, 0.875, 0.148], ["Sb", 0.625, 0.125, 0.148], ["Sb", 0.875, 0.375, 0.148], ["Sb", 0.625, 0.625, 0.148], ["Sb", 0.875, 0.875, 0.148], ["In", 0.0008, 0.002, 0.0988], ["In", 0.2473, 0.2501, 0.0953], ["In", 0.0132, 0.4897, 0.0981], ["In", 0.2494, 0.7496, 0.0994], ["In", 0.4902, 0.0134, 0.0971], ["In", 0.7522, 0.2477, 0.0974], ["In", 0.5043, 0.4955, 0.0969], ["In", 0.7415, 0.7588, 0.1006], ["Sb", 0.1289, 0.3751, 0.0398], ["Sb", 0.3623, 0.1241, 0.0418], ["Sb", 0.1428, 0.8888, 0.0506], ["Sb", 0.3609, 0.6119, 0.0497], ["Sb", 0.6327, 0.3743, 0.0445], ["Sb", 0.8569, 0.1028, 0.0497], ["Sb", 0.6258, 0.8906, 0.0508], ["Sb", 0.8808, 0.6298, 0.0591], ["In", 0.9987, 0.2158, 0.0073], ["In", 0.2208, 0.0112, 0.9838], ["In", 0.987, 0.7765, 0.0164], ["In", 0.2905, 0.4752, 0.988], ["In", 0.4719, 0.2793, 0.9996], ["In", 0.7612, 0.9554, 0.9878], ["In", 0.5049, 0.7389, 0.0163], ["In", 0.7394, 0.5416, 0.0079], ["O", 0.1734, 0.5084, 0.6569], ["O", 0.1214, 0.7754, 0.5418], ["O", 0.0119, 0.5029, 0.7999], ["O", 0.3813, 0.7485, 0.7486], ["O", 0.1443, 0.3871, 0.7635], ["Hf", 0.9924, 0.9171, 0.6599], ["Hf", 0.7282, 0.0776, 0.819], ["O", 0.8852, 0.3757, 0.8382], ["O", 0.0992, 0.0756, 0.8805], ["Hf", 0.1039, 0.435, 0.7074], ["O", 0.7901, 0.2793, 0.9024], ["O", 0.0166, 0.9862, 0.5385], ["O", 0.5616, 0.9113, 0.7231], ["O", 0.8452, 0.9226, 0.5044], ["Hf", 0.781, 0.0458, 0.6407], ["Hf", 0.8768, 0.0827, 0.7426], ["O", 0.6246, 0.6453, 0.9982], ["O", 0.8754, 0.0516, 0.8061], ["Sc", 0.9366, 0.3376, 0.8958], ["O", 0.6134, 0.7416, 0.7069], ["Hf", 0.2244, 0.2876, 0.8039], ["O", 0.0064, 0.6278, 0.8711], ["Hf", 0.0361, 0.7439, 0.8346], ["O", 0.3334, 0.5775, 0.7875], ["Hf", 0.8777, 0.9292, 0.5634], ["O", 0.4841, 0.2055, 0.9456], ["O", 0.3009, 0.1309, 0.6899], ["O", 0.263, 0.9489, 0.5409], ["Hf", 0.7153, 0.3594, 0.857], ["Hf", 0.9756, 0.1707, 0.6303], ["O", 0.5546, 0.4081, 0.743], ["O", 0.7466, 0.5376, 0.5769], ["O", 0.4822, 0.1632, 0.5877], ["Sc", 0.3369, 0.6084, 0.7259], ["O", 0.5711, 0.5799, 0.9123], ["Hf", 0.3746, 0.0467, 0.5598], ["O", 0.676, 0.7281, 0.8788], ["Hf", 0.5828, 0.861, 0.8182], ["O", 0.5062, 0.9417, 0.5831], ["Sc", 0.4118, 0.2944, 0.5612], ["O", 0.8322, 0.8914, 0.6571], ["Hf", 0.8771, 0.6699, 0.68], ["O", 0.1692, 0.5745, 0.7327], ["O", 0.8363, 0.1924, 0.6544], ["Hf", 0.6135, 0.0729, 0.5688], ["Hf", 0.9217, 0.6383, 0.9229], ["Hf", 0.1055, 0.9321, 0.7608], ["O", 0.6244, 0.5178, 0.6551], ["Hf", 0.294, 0.4065, 0.6549], ["O", 0.0733, 0.8518, 0.8739], ["O", 0.153, 0.0016, 0.8129], ["O", 0.0688, 0.2429, 0.8089], ["O", 0.0137, 0.7219, 0.9568], ["O", 0.3402, 0.9054, 0.6761], ["Hf", 0.6066, 0.4698, 0.5961], ["O", 0.6951, 0.1539, 0.5336], ["O", 0.3477, 0.7557, 0.5751], ["O", 0.73, 0.5182, 0.848], ["O", 0.7049, 0.3192, 0.7016], ["O", 0.8274, 0.406, 0.6463], ["Hf", 0.3156, 0.7902, 0.6344], ["O", 0.9087, 0.2216, 0.7569], ["O", 0.9246, 0.0467, 0.6838], ["Hf", 0.5879, 0.0643, 0.7335], ["Hf", 0.7425, 0.6861, 0.5888], ["O", 0.5004, 0.1317, 0.8758], ["O", 0.4051, 0.2999, 0.687], ["O", 0.6068, 0.0052, 0.7946], ["O", 0.325, 0.047, 0.8591], ["O", 0.5689, 0.9049, 0.8739], ["O", 0.7056, 0.8453, 0.9453], ["O", 0.255, 0.2706, 0.937], ["Hf", 0.4697, 0.8834, 0.9191], ["O", 0.1184, 0.1352, 0.9824], ["Hf", 0.4128, 0.1795, 0.6454], ["O", 0.9607, 0.2108, 0.9437], ["Hf", 0.1275, 0.9076, 0.5672], ["Hf", 0.3645, 0.1801, 0.8966], ["O", 0.3137, 0.1749, 0.5396], ["O", 0.4239, 0.489, 0.6363], ["O", 0.9105, 0.8912, 0.9836], ["O", 0.964, 0.3871, 0.7222], ["O", 0.124, 0.9326, 0.9421], ["O", 0.9949, 0.842, 0.7854], ["O", 0.2615, 0.5025, 0.9291], ["O", 0.6681, 0.1418, 0.6204], ["Hf", 0.7154, 0.8637, 0.6999], ["O", 0.1632, 0.684, 0.8117], ["O", 0.7228, 0.1355, 0.7536], ["O", 0.2003, 0.8896, 0.6215], ["O", 0.8557, 0.7679, 0.5563], ["O", 0.9661, 0.5327, 0.5596], ["O", 0.7142, 0.0756, 0.8791], ["Hf", 0.5056, 0.4352, 0.685], ["Hf", 0.9874, 0.875, 0.9283], ["O", 0.1142, 0.9391, 0.6985], ["O", 0.111, 0.6806, 0.6157], ["O", 0.9866, 0.567, 0.6881], ["Hf", 0.8418, 0.1324, 0.913], ["O", 0.3887, 0.3414, 0.887], ["O", 0.7301, 0.0948, 0.9565], ["O", 0.7196, 0.2314, 0.8204], ["O", 0.8818, 0.9769, 0.9092], ["O", 0.4365, 0.4187, 0.9701], ["O", 0.7358, 0.9731, 0.5856], ["O", 0.8109, 0.7521, 0.7268], ["O", 0.8891, 0.6916, 0.8141], ["Sc", 0.7592, 0.8714, 0.8896], ["O", 0.8826, 0.6576, 0.6203], ["O", 0.6741, 0.7476, 0.7864], ["O", 0.0246, 0.0556, 0.7603], ["O", 0.5016, 0.06, 0.5228], ["Hf", 0.352, 0.7463, 0.8092], ["O", 0.4877, 0.7275, 0.836], ["O", 0.0895, 0.3281, 0.9014], ["Hf", 0.2109, 0.9511, 0.8857], ["Hf", 0.4896, 0.4401, 0.9105], ["O", 0.9082, 0.4881, 0.9041], ["Hf", 0.4718, 0.4452, 0.7953], ["O", 0.7861, 0.619, 0.9522], ["Hf", 0.1194, 0.6493, 0.6715], ["Hf", 0.6636, 0.2952, 0.7651], ["O", 0.3254, 0.0641, 0.6173], ["O", 0.094, 0.066, 0.6356], ["O", 0.4216, 0.0433, 0.7517], ["Hf", 0.1678, 0.5346, 0.7936], ["O", 0.8817, 0.7743, 0.8986], ["O", 0.5933, 0.3666, 0.8148], ["O", 0.7083, 0.7304, 0.6454], ["O", 0.654, 0.7736, 0.5471], ["Sc", 0.9978, 0.684, 0.5781], ["O", 0.3227, 0.8884, 0.9206], ["O", 0.6102, 0.3643, 0.9004], ["Hf", 0.9593, 0.3453, 0.784], ["O", 0.3636, 0.3539, 0.5071], ["O", 0.9077, 0.0595, 0.601], ["O", 0.5071, 0.1247, 0.6862], ["O", 0.0009, 0.7681, 0.6819], ["O", 0.2595, 0.0813, 0.9274], ["Hf", 0.565, 0.6634, 0.6566], ["O", 0.2691, 0.6958, 0.6766], ["O", 0.72, 0.3516, 0.5861], ["Hf", 0.8675, 0.4182, 0.5849], ["O", 0.4447, 0.8325, 0.5136], ["O", 0.4698, 0.7718, 0.6346], ["O", 0.5123, 0.4218, 0.5529], ["O", 0.3355, 0.2993, 0.6125], ["O", 0.5067, 0.5913, 0.709], ["O", 0.796, 0.9343, 0.7457], ["O", 0.2775, 0.8553, 0.839], ["Hf", 0.6512, 0.6964, 0.9398], ["Hf", 0.828, 0.8118, 0.785], ["Hf", 0.3901, 0.2004, 0.738], ["O", 0.477, 0.5052, 0.8529], ["Hf", 0.0221, 0.1038, 0.8265], ["O", 0.7701, 0.5669, 0.7136], ["O", 0.3662, 0.33, 0.7791], ["O", 0.963, 0.2958, 0.5988], ["Hf", 0.5997, 0.6094, 0.8512], ["Hf", 0.7091, 0.2835, 0.6407], ["O", 0.9305, 0.1743, 0.8658], ["Sc", 0.8969, 0.5376, 0.8403], ["O", 0.35, 0.468, 0.7071], ["Hf", 0.8198, 0.4232, 0.7073], ["O", 0.4356, 0.8872, 0.7962], ["O", 0.8613, 0.3709, 0.525], ["Hf", 0.6474, 0.633, 0.745], ["O", 0.2775, 0.1542, 0.7788], ["O", 0.1756, 0.325, 0.6811], ["Hf", 0.5056, 0.7961, 0.5691], ["O", 0.5694, 0.572, 0.79], ["O", 0.5793, 0.6368, 0.5935], ["O", 0.9944, 0.8679, 0.6011], ["O", 0.5222, 0.997, 0.9494], ["Hf", 0.2265, 0.0176, 0.6624], ["O", 0.2187, 0.4316, 0.8352], ["O", 0.2453, 0.2349, 0.8593], ["O", 0.507, 0.765, 0.9524], ["O", 0.5364, 0.2039, 0.7575], ["Hf", 0.2355, 0.3839, 0.8948], ["Hf", 0.315, 0.0075, 0.8024], ["O", 0.5654, 0.3407, 0.6364], ["Hf", 0.4095, 0.8932, 0.7303], ["O", 0.26, 0.9158, 0.7556], ["Hf", 0.5892, 0.1109, 0.922], ["Hf", 0.127, 0.1834, 0.9241], ["O", 0.6908, 0.0163, 0.6871], ["O", 0.7498, 0.8949, 0.8284], ["O", 0.7947, 0.3914, 0.7669]]}, "definitions": "The barrier for holes is the channel's valence edge less the insulator's, and that for electrons is the insulator's conduction edge less the channel's. By our own rule, the glass's valence edge passes over one filled level for every 20 anions, which in oxides usually puts it 0.2 to 0.7 eV under the highest, and with nitrogen can put it further. Its conduction edge passes over up to as many empty levels that are spread over fewer than ten atoms.", "notes_on_the_results": {"caveats": ["The channel has next to no gap in this calculation, and any that the real one has would lower the barrier for electrons."]}, "run_times": ["r²SCAN and HSE06 on the channel's crystal in our DFT code (8 atoms): 59 s on 16 vCPUs (AMD EPYC).", "melt, quench and vibrations of the glass with PET-MAD, 6 runs (106 atoms): 2,211 to 2,326 s each on 4 vCPUs (AMD EPYC).", "r²SCAN relaxation of the glass in our DFT code, 6 runs (106 atoms): 157 to 809 s each on 16 vCPUs (AMD EPYC, Intel Xeon).", "levels of the glass in our DFT code, once with HSE06 and twice with dielectric-dependent PBE0, 6 runs (106 atoms): 526 to 819 s each on 16 vCPUs (AMD EPYC, Intel Xeon).", "melt and quench of the insulator on the channel with PET-MAD, 10 runs (277 atoms): 789 to 1,779 s each on 16 vCPUs (AMD EPYC, Intel Xeon).", "r²SCAN relaxation of the stack in our DFT code, 10 runs (277 atoms): 700 to 1,486 s each on 16 vCPUs (AMD EPYC, Intel Xeon)."]}